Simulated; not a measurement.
{"formula": "Sc11Cu4Al9", "space_group": "Cmmm", "property": "orbital make-up of the electronic states", "method": {"name": "r²SCAN, with Löwdin's projections of the states", "program": "our DFT code", "known_error": "In our tests on 61 crystals, our DFT code and VASP agreed within 0.05 eV on a centre and 1 point on a share nine times in ten, but another choice of orbitals often changes a share by 10 to 60% of itself, and typically moves a centre by 0.1 eV, or by 0.3 for an early metal's d and 0.7 for a metal's p."}, "notes": ["Our DFT code projects the states on free atoms' orbitals, made orthogonal by Löwdin's method, and our own script averages over energy, so counts and shares are approximate.", "A shell's centre is the mean energy of the middle 80% of its filled states, over all its element's atoms, and its marks are the means around their 10% and 90% points. Its count includes its share of the bonds, so a formally empty shell has one too.", "Energies are from the Fermi level, and states are counted down to −12 eV, or −17 for Sc 3d and Al 3p. A shell may have gaps between its marks, so its centre is a mean and needn't be a level. Weight in a distant band can pull a mark far out, and the centre too.", "Densities of states are of both spins, and are converged to about 5%, except beside narrow peaks and in dips. Those at the Fermi level are averaged over about 0.1 eV, so beside a steep edge they take in its tail.", "The rest of the states lies in shells that aren't named, such as most elements' outer s, or in no orbital, as between the atoms. Most metals' empty p shells aren't projected on, so their neighbours' counts and shares take in part of that weight.", "The d shell of Sc is wide enough to take in part of the neighbours' states, so its weight in the filled states and at the Fermi level can be too high."], "structure": {"cell": {"a": 13.31, "b": 20.036, "c": 3.295}, "sites": [["Sc", "2a", 0, 0, 0], ["Sc", "4g", 0.3048, 0, 0], ["Sc", "4i", 0, 0.1608, 0], ["Sc", "4i", 0, 0.3701, 0], ["Sc", "8p", 0.2371, 0.1744, 0], ["Cu", "8q", 0.153, 0.3989, 0.5], ["Al", "2c", 0.5, 0, 0.5], ["Al", "8q", 0.1038, 0.2649, 0.5], ["Al", "8q", 0.1463, 0.0709, 0.5]], "relaxed_in": "r²SCAN", "starting_structure": "a calculated one from the Alexandria database"}, "values": {"filled_shells": {"Sc 3d": {"electrons_per_atom": 1.9, "centre_eV": -1.82, "lower_mark_eV": -4.6, "upper_mark_eV": -0.2}, "Cu 3d": {"electrons_per_atom": 9.6, "centre_eV": -3.8, "lower_mark_eV": -4.2, "upper_mark_eV": -3.2}, "Al 3p": {"electrons_per_atom": 2.5, "centre_eV": -2.52, "lower_mark_eV": -5.6, "upper_mark_eV": -0.8}}, "states_at_the_fermi_level_per_eV_per_atom": 0.58, "mean_states_per_eV_per_atom_in_ranges_from_the_fermi_level": {"−1.5 to 0 eV": 0.56, "−0.3 to 0 eV": 0.59, "0 to 0.3 eV": 0.56, "0 to 1.5 eV": 0.76}, "shares_at_the_fermi_level_percent": {"Sc 3d": 67, "Al 3p": 16, "Cu 3d": 3, "the rest": 13}, "states_at_the_fermi_level_per_eV_per_atom_of_its_element": {"Sc 3d": 0.86, "Cu 3d": 0.11, "Al 3p": 0.25}}, "ground_state": {"method": "r²SCAN", "program": "our DFT code", "energy_above_hull_meV_per_atom": 2, "magnetic_order": "none"}, "notes_on_the_results": {"notes": ["Within 1.5 eV of the Fermi level the density of states, per eV and atom and averaged over about 0.1 eV, is highest (1.28) at the upper end of that range. Within 1.5 eV of the Fermi level it is lowest (0.46) at −0.45 eV."]}, "run_times": {"this_property": ["Our DFT code, r²SCAN single point with density of states (24 atoms, 176 k-points, 720-point k-mesh for the density of states): 69 s on 16 vCPUs (AMD EPYC)."]}}